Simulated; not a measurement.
{"material": "amorphous SiO₂/largely crystalline HfO₂ with an oxide layer of 50% La and 50% Nb", "family": "dipole layers between amorphous silica and largely crystalline hafnia", "design": {"dopant": "La", "codopant": "Nb", "share": 50}, "added_cations_1e14_per_cm2": {"La": 3.63, "Nb": 3.63}, "method": "Learned potentials made this structure. NEP89 quenched the two films, and PET-MAD relaxed them, and then, with every mass set to 25 u, melted the middle of the stack at 5000 K, held it at 3200 K for 4.5 ps, cooled it to 1400 K in 9 ps and then to 100 K, and relaxed it. r²SCAN at 500 eV (PAW, Γ point, dipole correction) then relaxed it for up to 12 steps, towards 0.12 eV/Å. Atoms tagged 0 stayed where the potentials put them, and those tagged 2 moved as one body. The undoped stacks' and crystalline oxides' values were calculated beforehand in the DFT code, with the same PAW files. A threshold shift is the vacuum step of a blank, which is the same stack with a layer of HfO₂, less this stack's.", "check_against_measurements": "This method missed its check: for six elements, differences between mean shifts were 0.32 V off, where 0.25 was allowed and predicting no change gives 0.44. That supports a large change's direction, and not its size. The other quantities are unchecked. No measured shift was compared for Nb.", "limits": "There is no silicon channel, gate metal or fixed charge, and the layer was put at the interface by hand. The potentials have no explicit long-range electrostatics. PET-MAD's energies favour large dipoles more than r²SCAN's do, so it probably exaggerates differences between layers. The slab's free faces can set its gap. The melt's height is fixed by an assumed volume for each oxide, which the added thickness mostly repeats.", "note": "This is one small glass. Its step scatters from glass to glass by 0.6 to 1.2 V, depending on the layer, so only the mean of many is a prediction. A state's shares are as the DFT code divides it among the atoms, and another division would give other shares.", "zero_of_the_shifts": "The blank only adds HfO₂ to HfO₂, which should shift nothing, yet its vacuum step lies 0.26 ± 0.05 V from that of the stack with no layer, for an unknown cause. So the zero of these shifts is unsure by about that much, and those from the blank were mostly more negative than the measured ones.", "threshold_shift_of_all_cells_V": {"mean": -0.347, "standard_error": 0.067, "cells": 127, "mean_from_the_stack_with_no_layer": -0.077}, "r2SCAN": {"vacuum_step_hafnia_less_silica_eV": -1.055, "slab_gap_eV": 3.421, "highest_filled_state_shares": {"O": 0.92, "Si": 0.0, "Hf": 0.04, "La": 0.04, "Nb": 0.0}, "lowest_empty_state_shares": {"O": 0.34, "Si": 0.01, "Hf": 0.02, "La": 0.02, "Nb": 0.61}, "threshold_shift_V": 0.307, "largest_force_left_eV_per_angstrom": 0.078, "dopants": {"La": {"effective_coordination_number": 4.72, "oxygen_bond_angstrom": 2.383, "share_of_its_oxygens_on_Si": 0.35, "share_of_its_oxygens_on_Hf": 0.47}, "Nb": {"effective_coordination_number": 4.83, "oxygen_bond_angstrom": 1.932, "share_of_its_oxygens_on_Si": 0.22, "share_of_its_oxygens_on_Hf": 0.44}}, "Si_O_Si_bridges": 44, "oxygens_on_one_Si": 8, "O_O_bonds": 0}, "structure_from_the_learned_potentials": {"cell_angstrom": [10.5, 10.5, 29.0], "elements": "O Si Si O Si Si O O O O O O O O Si Si O Si O O Si O Si O O O O O O O O O Si Si Si Si O Si O O O O O O O O O Si Si Si O O Si O Si Si Si O O Si O Si O O O O O O O O Si O O O O Hf O Hf Hf O O Hf O O Hf O O O O O O O O O Hf O O O O Hf Hf O Hf Hf Hf O O Hf O Hf O O Hf Hf Hf O Hf O Hf Hf O Hf O O O O O O O O O O O O Hf O O Hf O O Hf Hf O O O La O O O O O Nb O O O Nb La O O O Nb La La O O Nb O O", "tags": "001111010100100111101010100001111000001110011111100001000101111000001001212112212111211222221112121212211222212222211212111111122121111222211212111111111111111111111111", "positions_angstrom": [[3.792, 8.636, 7.405], [7.759, 6.128, 5.672], [9.847, 1.332, 9.28], [6.046, 1.82, 12.424], [0.074, 8.738, 8.779], [0.737, 8.124, 11.716], [2.529, 9.743, 5.476], [3.898, 5.074, 9.563], [0.84, 8.974, 7.28], [9.608, 7.417, 8.669], [9.82, 1.981, 7.808], [0.315, 0.647, 5.788], [0.991, 8.379, 10.109], [5.934, 2.507, 5.382], [5.158, 8.145, 8.147], [5.947, 3.014, 11.344], [1.92, 3.954, 11.275], [3.202, 1.177, 8.81], [4.488, 3.655, 11.584], [5.305, 6.587, 7.764], [0.186, 6.201, 13.788], [7.894, 6.068, 7.283], [4.897, 9.866, 10.435], [7.062, 10.428, 5.336], [8.584, 2.148, 9.981], [6.581, 5.103, 5.224], [7.075, 1.338, 7.534], [5.059, 8.904, 5.099], [7.426, 7.683, 5.263], [5.016, 8.394, 9.741], [9.671, 8.682, 11.957], [6.026, 2.702, 9.753], [8.591, 3.698, 10.566], [0.003, 4.905, 5.811], [1.467, 10.311, 6.561], [2.9, 5.617, 5.605], [6.392, 8.9, 7.404], [5.436, 4.038, 5.69], [6.183, 0.16, 9.816], [7.656, 10.399, 12.882], [9.844, 3.74, 11.585], [0.161, 3.307, 5.658], [8.515, 2.015, 5.485], [5.091, 9.874, 12.05], [6.164, 9.458, 18.347], [0.586, 1.8, 10.235], [2.993, 2.62, 9.474], [0.736, 2.841, 11.521], [6.072, 1.409, 8.782], [7.073, 1.446, 5.916], [10.377, 5.223, 7.41], [4.625, 1.343, 8.114], [3.629, 8.592, 5.77], [8.74, 4.893, 9.482], [6.535, 8.962, 5.765], [9.963, 1.967, 6.188], [4.356, 5.309, 8.029], [1.376, 6.724, 14.768], [9.2, 5.596, 5.09], [3.317, 3.847, 10.465], [3.476, 0.05, 9.981], [6.087, 0.298, 12.987], [9.834, 10.194, 9.125], [1.372, 5.433, 5.137], [4.016, 4.548, 5.018], [2.956, 5.472, 7.231], [5.168, 4.098, 7.305], [2.117, 0.875, 7.635], [0.748, 2.082, 12.915], [3.246, 7.139, 5.198], [9.157, 5.873, 8.263], [7.286, 3.927, 11.529], [4.328, 7.517, 23.982], [0.869, 6.573, 19.949], [0.83, 10.332, 23.937], [6.194, 0.244, 19.922], [4.418, 9.256, 20.327], [0.83, 3.712, 22.447], [4.33, 8.963, 22.46], [9.57, 6.87, 18.189], [6.082, 5.127, 21.965], [2.549, 5.409, 19.785], [7.803, 6.528, 20.012], [4.155, 3.629, 16.543], [4.329, 3.711, 22.449], [6.318, 1.473, 18.019], [7.553, 7.806, 16.491], [6.082, 10.376, 21.975], [0.829, 5.077, 23.922], [7.827, 10.331, 23.936], [7.832, 5.078, 23.922], [2.58, 5.125, 21.966], [7.888, 4.017, 20.262], [10.31, 4.714, 14.368], [2.667, 0.315, 19.885], [7.827, 2.273, 23.978], [0.733, 9.066, 16.585], [7.827, 7.518, 23.98], [2.635, 9.396, 18.479], [6.078, 6.373, 23.552], [7.776, 7.984, 18.581], [4.327, 2.271, 23.98], [0.83, 8.965, 22.462], [0.8, 2.784, 18.746], [7.924, 2.828, 18.36], [2.58, 2.597, 22.164], [9.58, 7.85, 22.17], [7.829, 8.964, 22.461], [9.578, 10.377, 21.98], [6.016, 5.349, 19.803], [6.078, 7.85, 22.169], [2.579, 10.378, 21.977], [9.579, 6.372, 23.552], [9.578, 1.13, 23.561], [2.579, 6.373, 23.552], [0.738, 9.241, 20.256], [9.569, 5.466, 19.876], [0.829, 2.273, 23.976], [9.579, 0.19, 19.931], [6.079, 1.126, 23.559], [9.46, 9.416, 18.316], [0.883, 8.144, 18.531], [2.544, 1.849, 18.469], [1.98, 4.378, 18.133], [0.816, 4.005, 20.365], [5.984, 6.84, 18.305], [7.892, 1.361, 20.012], [9.578, 2.598, 22.166], [4.333, 10.329, 23.934], [4.879, 8.81, 16.414], [4.33, 5.077, 23.922], [5.65, 0.206, 14.54], [7.844, 9.254, 20.318], [0.812, 1.298, 20.199], [4.333, 8.098, 18.644], [9.58, 5.125, 21.964], [6.077, 2.598, 22.166], [7.828, 3.712, 22.447], [2.58, 7.851, 22.17], [4.239, 4.015, 20.05], [4.503, 2.644, 18.171], [2.579, 1.128, 23.56], [7.923, 0.199, 16.29], [0.829, 7.518, 23.981], [4.482, 1.278, 19.942], [9.455, 2.459, 14.246], [4.23, 6.568, 20.028], [9.317, 7.055, 14.154], [1.782, 8.812, 12.721], [4.318, 0.933, 16.792], [9.632, 4.147, 18.338], [6.039, 7.286, 15.328], [4.153, 6.92, 15.018], [8.293, 3.239, 16.328], [6.618, 5.589, 15.319], [9.799, 10.454, 16.541], [8.755, 5.489, 16.226], [0.558, 6.546, 12.226], [9.702, 9.82, 14.595], [9.712, 1.452, 18.201], [5.83, 0.025, 16.507], [2.836, 5.234, 16.103], [2.505, 8.742, 14.864], [6.226, 4.0, 18.328], [6.818, 8.068, 13.801], [8.64, 8.825, 13.502], [2.647, 6.934, 17.979], [0.194, 1.41, 15.87]]}, "structure_after_r2SCAN": {"cell_angstrom": [10.5, 10.5, 29.0], "elements": "O Si Si O Si Si O O O O O O O O Si Si O Si O O Si O Si O O O O O O O O O Si Si Si Si O Si O O O O O O O O O Si Si Si O O Si O Si Si Si O O Si O Si O O O O O O O O Si O O O O Hf O Hf Hf O O Hf O O Hf O O O O O O O O O Hf O O O O Hf Hf O Hf Hf Hf O O Hf O Hf O O Hf Hf Hf O Hf O Hf Hf O Hf O O O O O O O O O O O O Hf O O Hf O O Hf Hf O O O La O O O O O Nb O O O Nb La O O O Nb La La O O Nb O O", "tags": "001111010100100111101010100001111000001110011111100001000101111000001001212112212111211222221112121212211222212222211212111111122121111222211212111111111111111111111111", "positions_angstrom": [[3.792, 8.636, 7.405], [7.759, 6.128, 5.672], [9.86, 1.316, 9.272], [6.086, 1.815, 12.314], [0.086, 8.73, 8.742], [0.93, 8.169, 11.524], [2.529, 9.743, 5.476], [3.92, 5.104, 9.564], [0.84, 8.974, 7.28], [9.602, 7.415, 8.678], [9.82, 1.981, 7.808], [0.315, 0.647, 5.788], [1.16, 8.373, 9.919], [5.934, 2.507, 5.382], [5.158, 8.145, 8.147], [5.979, 3.044, 11.299], [1.941, 3.994, 11.224], [3.199, 1.189, 8.805], [4.518, 3.675, 11.565], [5.305, 6.587, 7.764], [0.404, 6.291, 13.576], [7.894, 6.068, 7.283], [4.881, 9.866, 10.4], [7.062, 10.428, 5.336], [8.603, 2.129, 9.986], [6.581, 5.103, 5.224], [7.075, 1.338, 7.534], [5.059, 8.904, 5.099], [7.426, 7.683, 5.263], [5.012, 8.392, 9.731], [9.857, 8.7, 11.712], [6.057, 2.748, 9.704], [8.62, 3.684, 10.547], [0.003, 4.905, 5.811], [1.467, 10.311, 6.561], [2.9, 5.617, 5.605], [6.392, 8.9, 7.404], [5.436, 4.038, 5.69], [6.168, 0.177, 9.8], [7.785, 10.41, 12.554], [9.884, 3.718, 11.554], [0.161, 3.307, 5.658], [8.515, 2.015, 5.485], [5.113, 9.866, 12.0], [6.466, 9.675, 18.053], [0.625, 1.815, 10.171], [3.026, 2.644, 9.454], [0.797, 2.842, 11.459], [6.07, 1.426, 8.774], [7.073, 1.446, 5.916], [10.377, 5.223, 7.41], [4.625, 1.343, 8.114], [3.629, 8.592, 5.77], [8.753, 4.882, 9.472], [6.535, 8.962, 5.765], [9.963, 1.967, 6.188], [4.356, 5.309, 8.029], [1.542, 6.903, 14.558], [9.2, 5.596, 5.09], [3.345, 3.868, 10.446], [3.465, 0.064, 9.971], [6.231, 0.277, 12.79], [9.849, 10.183, 9.116], [1.372, 5.433, 5.137], [4.016, 4.548, 5.018], [2.956, 5.472, 7.231], [5.168, 4.098, 7.305], [2.117, 0.875, 7.635], [0.869, 2.085, 12.837], [3.246, 7.139, 5.198], [9.157, 5.873, 8.263], [7.323, 3.944, 11.511], [4.621, 7.761, 23.644], [1.15, 6.792, 19.63], [1.123, 10.575, 23.6], [6.475, 0.48, 19.612], [4.706, 9.494, 19.987], [1.123, 3.955, 22.11], [4.623, 9.207, 22.122], [9.838, 7.089, 17.873], [6.375, 5.37, 21.628], [2.832, 5.627, 19.424], [8.087, 6.746, 19.695], [4.476, 3.803, 16.208], [4.622, 3.954, 22.112], [6.615, 1.69, 17.728], [7.803, 8.095, 16.16], [6.375, 10.62, 21.638], [1.122, 5.321, 23.584], [8.12, 10.574, 23.599], [8.125, 5.322, 23.585], [2.873, 5.369, 21.629], [8.202, 4.236, 19.938], [10.581, 4.811, 14.188], [2.957, 0.541, 19.55], [8.12, 2.517, 23.64], [0.997, 9.232, 16.287], [8.12, 7.762, 23.643], [2.906, 9.611, 18.154], [6.372, 6.617, 23.214], [8.055, 8.208, 18.278], [4.62, 2.515, 23.643], [1.123, 9.208, 22.125], [1.086, 2.992, 18.418], [8.214, 3.034, 18.099], [2.873, 2.84, 21.827], [9.873, 8.094, 21.833], [8.122, 9.208, 22.123], [9.871, 10.621, 21.643], [6.293, 5.588, 19.475], [6.372, 8.094, 21.832], [2.872, 10.621, 21.64], [9.872, 6.615, 23.215], [9.871, 1.373, 23.224], [2.872, 6.616, 23.214], [1.018, 9.471, 19.921], [9.861, 5.689, 19.545], [1.122, 2.517, 23.639], [9.872, 0.418, 19.604], [6.372, 1.369, 23.221], [9.714, 9.633, 17.999], [1.181, 8.344, 18.217], [2.831, 2.061, 18.137], [2.261, 4.579, 17.763], [1.117, 4.236, 20.019], [6.277, 7.062, 17.989], [8.181, 1.587, 19.721], [9.871, 2.842, 21.829], [4.626, 10.573, 23.596], [5.102, 8.935, 16.215], [4.623, 5.32, 23.585], [5.879, 0.176, 14.349], [8.132, 9.48, 19.993], [1.104, 1.527, 19.875], [4.585, 8.301, 18.316], [9.873, 5.369, 21.627], [6.37, 2.841, 21.828], [8.121, 3.956, 22.11], [2.873, 8.095, 21.832], [4.51, 4.24, 19.702], [4.797, 2.871, 17.862], [2.872, 1.372, 23.222], [8.17, 0.507, 15.96], [1.122, 7.761, 23.644], [4.766, 1.514, 19.627], [9.493, 2.597, 14.082], [4.513, 6.782, 19.707], [9.481, 7.078, 13.861], [1.972, 8.92, 12.465], [4.612, 1.1, 16.542], [9.913, 4.368, 18.006], [6.219, 7.465, 15.094], [4.349, 7.092, 14.725], [8.533, 3.447, 16.037], [6.784, 5.772, 15.196], [10.025, 10.591, 16.218], [8.985, 5.717, 15.966], [0.805, 6.59, 12.016], [9.835, 9.826, 14.348], [9.987, 1.678, 17.892], [6.117, 0.188, 16.289], [3.064, 5.301, 15.668], [2.736, 8.924, 14.595], [6.524, 4.218, 18.032], [6.996, 8.079, 13.485], [8.788, 8.856, 13.224], [2.913, 7.132, 17.684], [0.436, 1.506, 15.556]]}, "run_times": ["melt and quench of 2 cells with the learned potential PET-MAD, 64 runs (168 atoms): 2,417 to 5,120 s each on 4 vCPUs (AMD EPYC, Intel Xeon).", "r²SCAN relaxation, 127 runs (168 atoms): 125 to 1,059 s each on 16 vCPUs (AMD EPYC, Intel Xeon).", "HSE06 single point, 4 runs (168 atoms): 414 to 1,059 s each on 16 vCPUs (AMD EPYC, Intel Xeon)."]}